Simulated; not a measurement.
{"formula": "Zr6PdZn", "space_group": "Pm-3", "property": "Bader charges", "method": {"name": "r²SCAN, with Bader's analysis of the density", "program": "our DFT code", "known_error": "In our tests on over 100 crystals, our DFT code's and VASP's mean charges of an element differed by 0.01 e in the median, and by about 0.3 e at most, in perchlorates, where our DFT code's match a calculation with all the electrons."}, "notes": ["A Bader charge is not an oxidation state: in a salt it's usually smaller, and in an alloy it also counts how the atoms share the space.", "Our own script averages the atoms' charges, and gives any maximum of the density on a bond between two like atoms of a non-metal or metalloid to those atoms.", "Electrons between the atoms, as in an electride, count as an atom's unless the density has a maximum there."], "caution": "The crystal's structure or ground state is in some doubt; see the notes after the results.", "values": {"mean_charges_e": {"Zr": 0.6, "Pd": -2.11, "Zn": -1.48}, "mean_basin_volumes_Å3": {"Zr": 19.0, "Pd": 27.2, "Zn": 23.4}}, "structure": {"cell": {"a": 5.48}, "sites": [["Zr", "6f", 0.2487, 0, 0.5], ["Pd", "1a", 0, 0, 0], ["Zn", "1b", 0.5, 0.5, 0.5]], "relaxed_in": "r²SCAN", "starting_structure": "a calculated one from the Alexandria database"}, "ground_state": {"method": "r²SCAN", "program": "our DFT code", "energy_above_hull_meV_per_atom": 66, "magnetic_order": "ferromagnetic", "kind_of_order_is_decided_in_this_method": false}, "notes_on_the_results": {"notes": ["The remaining notes are on the crystal's structure and ground state.", "Another structure of this formula, one from Alexandria in space group I4/mmm, lies 35 meV per atom below the crystal.", "The magnetic order is undecided, since the lowest states are too close to rank with confidence. DFT often gives a metal weak moments that the real one lacks, so this one's may not be real."]}, "run_times": {"this_property": ["Our DFT code, r²SCAN single point with Bader charges (8 atoms, 9×9×9 k-mesh, spin-polarised): 91 s on 4 vCPUs (Intel Xeon)."]}}